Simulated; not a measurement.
{"formula": "Mg4Rh3Zn", "space_group": "I4/mmm", "property": "optical response and colour of a metal", "method": {"name": "r²SCAN", "program": "dft", "known_error": "In our tests on 21 metals, its reflectance near 633 nm missed the measured one by 4 percentage points in the median, but by 19 to 28 in copper, TiN and AuAl₂, and in an earlier test by 38 in VN."}, "notes": ["The spectrum is that of independent particles, without local fields or spin–orbit coupling. The free electrons' damping isn't calculated, but taken as 0.1 eV. The transitions between bands are smeared by 0.1 eV, and their lifetimes, which would smooth peaks and dips, are left out.", "A reflectance is a flat surface's at normal incidence, and the colour is that of its mirror reflection in daylight. They and ε are means over polarisations. The film is free-standing and has that mean ε, and the sunlight is AM1.5G. The sphere is far smaller than the wavelength, and a value for a range is a mean over photon energy.", "The lowest plasmon is taken as the first energy at which ε₁ rises through zero with an ε₂ under 2, or under 5 if that zero is sharp. The strongest peak of energy loss can lie far higher. Over 8 eV ε₁ often grazes zero, so the plasmon can be many eV wide, and another zero could have counted. Its energy hasn't been tested against measurement."], "values": {"unscreened_plasma_energy_of_free_electrons_eV": 4.97, "least_unscreened_plasma_energy_over_polarisations_eV": 4.91, "polarisation_of_plasmon_and_onset": "none, as they are those of the mean ε", "lowest_plasmon_eV": 14.53, "interband_onset_eV": null, "reflectance_percent": {"450 nm": 51, "550 nm": 63, "633 nm": 69, "650 nm": 69}, "permittivity_at_633_nm": {"ε1": -12, "ε2": 16}, "interband_ε2": {"0.5 eV": 58, "0.75 eV": 53, "1 eV": 45, "1.25 eV": 32, "1.5 eV": 26, "2 eV": 14, "3 eV": 8.4, "5 eV": 4.6}, "plasmonic_quality_−ε1/ε2_at_633_nm": 0.79, "colour_CIELAB": {"L*": 83, "a*": 1, "b*": 11, "C*": 11}, "sunlight_absorbed_by_an_opaque_piece_percent": 34, "daylight_through_a_10_nm_film_percent": 33, "width_of_hyperbolic_range_eV": 0.0, "absorption_of_a_small_sphere_in_water_um2_per_um3": {"400 to 700 nm": 24, "700 to 1350 nm": 4.2}, "mean_interband_ε2_from_800_to_2500_nm": 43}, "structure": {"cell": {"a": 4.441, "c": 12.255}, "sites": [["Mg", "8g", 0, 0.5, 0.1302], ["Rh", "2a", 0, 0, 0], ["Rh", "4e", 0, 0, 0.2523], ["Zn", "2b", 0, 0, 0.5]], "relaxed_in": "r²SCAN", "starting_structure": "a calculated one from the Alexandria database"}, "ground_state": {"method": "r²SCAN", "program": "dft", "energy_above_hull_meV_per_atom": 15, "magnetic_order": "none"}, "notes_on_the_results": {"notes": ["The free electrons' plasma energy is 4.97 eV (5.0 across c and 4.9 along c). The mean ε₁ first rises through zero at 6.77 eV, but with an ε₂ of 2.8 that is too damped to count as a plasmon. With such a loss a zero counts only if its width is under a fifth of its energy, and this one's width is 4.06 eV. The lowest zero that is sharp, or has little loss, is the plasmon at 14.53 eV.", "The mean ε₂ of the transitions between bands is already over 1 at 0.3 eV, the lowest energy that is looked at, so no onset is given. A clear window, in which it stays under 1 just above the plasmon, is looked for only where the plasmon lies under 5 eV.", "The absorption of a small sphere of it in water has no strong, clear peak between 0.5 and 5 eV, but rises to 114 μm² per μm³ by 5 eV. The sphere's plasmon needs ε₁ near −3.5 and a small ε₂.", "From 6.66 eV to 6.91 eV, ε₁ is negative for one polarisation and positive for another, and that is the widest of several such stretches. But to count as hyperbolic it has to be larger in size than ε₂ in both, and no such range is 0.05 eV wide. Within that stretch it comes nearest at 6.72 eV, where ε is −0.19 + 3.0i across c and 0.16 + 2.4i along c."]}, "run_times": {"this_property": ["r²SCAN single point with independent-particle optics (8 atoms, 512 k-points, 53 empty bands): 6.2 min on 4 vCPUs (AMD EPYC)."]}}